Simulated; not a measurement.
{"material": "amorphous La₀.₇Ca₀.₃O₁.₃₅ on GaN", "family": "amorphous insulators on GaN and silicon carbide", "design": {"channel": "GaN", "host": "La", "guest": "Ca", "share": 0.3, "nitrogen": 0}, "what": "one periodic stack of amorphous La₀.₇Ca₀.₃O₁.₃₅ and GaN(0001), with two interfaces", "formula": "Ca13Ga120La30H18N120O67", "method": "Quenched from the melt with the learned potential PET-MAD, and partly relaxed in r²SCAN with the channel's inner planes held. The barriers use this stack's line-up, HSE06 edges for the channel, and dielectric-dependent PBE0 edges for the vibrating glass. The channel is two mirrored halves, whose backs are capped with hydrogen and face each other across a gap.", "check_against_measurements": {"summary": "Barriers for holes were compared with 18 photoemission values from three groups, mostly of simple oxides on GaN. A change of insulator within one group's values was 0.63 eV off, against 1.03 eV for predicting no change, but among the metal oxides alone it was hardly better than predicting no change. Barriers for electrons failed the same check (1.6 eV off, no better than no change), and oxynitrides, the interface's own dipole and the other properties are unchecked.", "properties": {"barrier for holes": {"bar": "missed, with an error in a change of 0.63 eV, where 0.5 was allowed and predicting no change gives 1.03", "least_change_taken_as_resolved": "0.65 eV"}}, "failed": {"barrier for electrons": "an error in a change of 1.63 eV, against a bar of 0.50 and 1.60 for predicting no change"}}, "known_limit": "Against 12 measured cases on GaN and SiC, ten of this method's conduction edges were within about 0.8 eV, as often high as low. MgO's was about 3 eV too low, and that of an oxide of Al and Ti 1.5 eV too high. So a change in the barrier for electrons between insulators was no better than predicting none.", "caveats": ["By our own rule, a cell is partly crystallised if its cations' strongest Bragg peak is over half a perfect crystal's. Glassy ones have 0.15 to 0.4 of it, and some lie between.", "The hybrid's gaps of these glasses can miss those of real films by about 2 eV either way. Silica's is 9.9 eV against a measured 8.9 (Afanas'ev and Stesmans, 2000), and MgO's barriers on GaN are 2.3 eV for holes and 0.1 for electrons, against a measured 1.2 and 2.8 (Supardan and colleagues, 2019)."], "against_photoemission": "This very pair wasn't compared. In the check's La₂O₃ on GaN, the barrier for holes is 0.97 eV below one group's measured value. This design may miss by another amount.", "quench_ps": 13.8, "partly_crystallised": false, "strongest_bragg_peak_of_the_cations": 0.346, "barriers_ev": {"electrons": 1.823, "holes": -0.039}, "r2scan_gap_at_one_k_point_ev": 1.703, "largest_force_left_ev_angstrom": 0.312, "structure_from_learned_potential": {"lattice_angstrom": [[9.567, 5.524, 0.0], [-9.567, 5.524, 0.0], [0.0, 0.0, 49.167]], "sites_fractional": [["Ga", 0.0044, 0.5034, 0.5719], ["Ga", 0.1723, 0.8325, 0.5708], ["Ga", 0.0, 0.997, 0.5599], ["Ga", 0.1566, 0.3284, 0.569], ["Ga", 0.3429, 0.6599, 0.5758], ["Ga", 0.3271, 0.1659, 0.5709], ["Ga", 0.5046, 0.4958, 0.5716], ["Ga", 0.673, 0.8417, 0.5722], ["Ga", 0.4969, 0.005, 0.5722], ["Ga", 0.6671, 0.333, 0.5627], ["Ga", 0.8297, 0.6676, 0.5737], ["Ga", 0.834, 0.1712, 0.5717], ["N", 0.1758, 0.6657, 0.5592], ["N", 0.3319, 0.0027, 0.5574], ["N", 0.1649, 0.1667, 0.5554], ["N", 0.3338, 0.4919, 0.5586], ["N", 0.5014, 0.8364, 0.5602], ["N", 0.4974, 0.3284, 0.5568], ["N", 0.666, 0.6692, 0.5589], ["N", 0.8357, 0.0058, 0.5567], ["N", 0.6667, 0.1652, 0.5571], ["N", 0.8344, 0.5041, 0.5584], ["N", 0.999, 0.8276, 0.5577], ["N", 0.9948, 0.3357, 0.5568], ["Ga", 0.1693, 0.666, 0.519], ["Ga", 0.3335, 0.0005, 0.518], ["Ga", 0.1692, 0.1695, 0.516], ["Ga", 0.3339, 0.5003, 0.5186], ["Ga", 0.4989, 0.8327, 0.5194], ["Ga", 0.4978, 0.333, 0.5168], ["Ga", 0.6665, 0.6671, 0.5187], ["Ga", 0.8304, 0.0006, 0.5166], ["Ga", 0.6663, 0.1641, 0.517], ["Ga", 0.836, 0.5027, 0.5176], ["Ga", 0.0001, 0.8292, 0.517], ["Ga", 0.9989, 0.3337, 0.5176], ["N", 0.0, 0.5, 0.5048], ["N", 0.1667, 0.8333, 0.5048], ["N", 0.0, 0.0, 0.5048], ["N", 0.1667, 0.3333, 0.5048], ["N", 0.3333, 0.6667, 0.5048], ["N", 0.3333, 0.1667, 0.5048], ["N", 0.5, 0.5, 0.5048], ["N", 0.6667, 0.8333, 0.5048], ["N", 0.5, 0.0, 0.5048], ["N", 0.6667, 0.3333, 0.5048], ["N", 0.8333, 0.6667, 0.5048], ["N", 0.8333, 0.1667, 0.5048], ["Ga", 0.0, 0.5, 0.465], ["Ga", 0.1667, 0.8333, 0.465], ["Ga", 0.0, 0.0, 0.465], ["Ga", 0.1667, 0.3333, 0.465], ["Ga", 0.3333, 0.6667, 0.465], ["Ga", 0.3333, 0.1667, 0.465], ["Ga", 0.5, 0.5, 0.465], ["Ga", 0.6667, 0.8333, 0.465], ["Ga", 0.5, 0.0, 0.465], ["Ga", 0.6667, 0.3333, 0.465], ["Ga", 0.8333, 0.6667, 0.465], ["Ga", 0.8333, 0.1667, 0.465], ["N", 0.1667, 0.6667, 0.452], ["N", 0.3333, 1.0, 0.452], ["N", 0.1667, 0.1667, 0.452], ["N", 0.3333, 0.5, 0.452], ["N", 0.5, 0.8333, 0.452], ["N", 0.5, 0.3333, 0.452], ["N", 0.6667, 0.6667, 0.452], ["N", 0.8333, 1.0, 0.452], ["N", 0.6667, 0.1667, 0.452], ["N", 0.8333, 0.5, 0.452], ["N", 0.0, 0.8333, 0.452], ["N", 1.0, 0.3333, 0.452], ["Ga", 0.1667, 0.6667, 0.4122], ["Ga", 0.3333, 1.0, 0.4122], ["Ga", 0.1667, 0.1667, 0.4122], ["Ga", 0.3333, 0.5, 0.4122], ["Ga", 0.5, 0.8333, 0.4122], ["Ga", 0.5, 0.3333, 0.4122], ["Ga", 0.6667, 0.6667, 0.4122], ["Ga", 0.8333, 1.0, 0.4122], ["Ga", 0.6667, 0.1667, 0.4122], ["Ga", 0.8333, 0.5, 0.4122], ["Ga", 0.0, 0.8333, 0.4122], ["Ga", 1.0, 0.3333, 0.4122], ["N", 0.0, 0.5, 0.3992], ["N", 0.1667, 0.8333, 0.3992], ["N", 0.0, 0.0, 0.3992], ["N", 0.1667, 0.3333, 0.3992], ["N", 0.3333, 0.6667, 0.3992], ["N", 0.3333, 0.1667, 0.3992], ["N", 0.5, 0.5, 0.3992], ["N", 0.6667, 0.8333, 0.3992], ["N", 0.5, 0.0, 0.3992], ["N", 0.6667, 0.3333, 0.3992], ["N", 0.8333, 0.6667, 0.3992], ["N", 0.8333, 0.1667, 0.3992], ["Ga", 0.0, 0.5, 0.3594], ["Ga", 0.1667, 0.8333, 0.3594], ["Ga", 0.0, 0.0, 0.3594], ["Ga", 0.1667, 0.3333, 0.3594], ["Ga", 0.3333, 0.6667, 0.3594], ["Ga", 0.3333, 0.1667, 0.3594], ["Ga", 0.5, 0.5, 0.3594], ["Ga", 0.6667, 0.8333, 0.3594], ["Ga", 0.5, 0.0, 0.3594], ["Ga", 0.6667, 0.3333, 0.3594], ["Ga", 0.8333, 0.6667, 0.3594], ["Ga", 0.8333, 0.1667, 0.3594], ["N", 0.1667, 0.6667, 0.3463], ["N", 0.3333, 1.0, 0.3463], ["N", 0.1667, 0.1667, 0.3463], ["N", 0.3333, 0.5, 0.3463], ["N", 0.5, 0.8333, 0.3463], ["N", 0.5, 0.3333, 0.3463], ["N", 0.6667, 0.6667, 0.3463], ["N", 0.8333, 1.0, 0.3463], ["N", 0.6667, 0.1667, 0.3463], ["N", 0.8333, 0.5, 0.3463], ["N", 0.0, 0.8333, 0.3463], ["N", 1.0, 0.3333, 0.3463], ["H", 0.3333, 1.0, 0.3256], ["H", 0.1667, 0.1667, 0.3256], ["H", 0.3333, 0.5, 0.3256], ["H", 0.5, 0.8333, 0.3256], ["H", 0.6667, 0.6667, 0.3256], ["H", 0.6667, 0.1667, 0.3256], ["H", 0.8333, 0.5, 0.3256], ["H", 0.0, 0.8333, 0.3256], ["H", 1.0, 0.3333, 0.3256], ["Ga", 0.9996, 0.4993, 0.9983], ["Ga", 0.1667, 0.8323, 0.0069], ["Ga", 0.0016, 0.0006, 0.9976], ["Ga", 0.1694, 0.3305, 0.9994], ["Ga", 0.3372, 0.6667, 0.9998], ["Ga", 0.3301, 0.1633, 0.9987], ["Ga", 0.4999, 0.4991, 0.0068], ["Ga", 0.664, 0.8338, 0.9988], ["Ga", 0.4976, 0.9958, 0.9983], ["Ga", 0.6709, 0.3354, 0.9968], ["Ga", 0.8326, 0.6631, 0.9989], ["Ga", 0.8337, 0.1654, 0.0069], ["N", 0.167, 0.664, 0.0129], ["N", 0.3345, 0.0, 0.0134], ["N", 0.1657, 0.1635, 0.0131], ["N", 0.3324, 0.4982, 0.014], ["N", 0.5004, 0.8341, 0.0135], ["N", 0.5016, 0.3307, 0.0119], ["N", 0.6677, 0.6681, 0.0129], ["N", 0.8342, 0.9976, 0.0129], ["N", 0.6649, 0.1661, 0.012], ["N", 0.8336, 0.4977, 0.0126], ["N", 0.9983, 0.8325, 0.0126], ["N", 0.0023, 0.3339, 0.0127], ["Ga", 0.1667, 0.6647, 0.0533], ["Ga", 0.3351, 0.0016, 0.0534], ["Ga", 0.1664, 0.1659, 0.0524], ["Ga", 0.3319, 0.4998, 0.0538], ["Ga", 0.5003, 0.8338, 0.0526], ["Ga", 0.5004, 0.3313, 0.0529], ["Ga", 0.6684, 0.6685, 0.0533], ["Ga", 0.8337, 0.9981, 0.0532], ["Ga", 0.6647, 0.1668, 0.0529], ["Ga", 0.8333, 0.4994, 0.0522], ["Ga", 0.9983, 0.8336, 0.0531], ["Ga", 0.0021, 0.3352, 0.0532], ["N", 0.0, 0.5, 0.0658], ["N", 0.1667, 0.8333, 0.0658], ["N", 0.0, 0.0, 0.0658], ["N", 0.1667, 0.3333, 0.0658], ["N", 0.3333, 0.6667, 0.0658], ["N", 0.3333, 0.1667, 0.0658], ["N", 0.5, 0.5, 0.0658], ["N", 0.6667, 0.8333, 0.0658], ["N", 0.5, 0.0, 0.0658], ["N", 0.6667, 0.3333, 0.0658], ["N", 0.8333, 0.6667, 0.0658], ["N", 0.8333, 0.1667, 0.0658], ["Ga", 0.0, 0.5, 0.1056], ["Ga", 0.1667, 0.8333, 0.1056], ["Ga", 0.0, 0.0, 0.1056], ["Ga", 0.1667, 0.3333, 0.1056], ["Ga", 0.3333, 0.6667, 0.1056], ["Ga", 0.3333, 0.1667, 0.1056], ["Ga", 0.5, 0.5, 0.1056], ["Ga", 0.6667, 0.8333, 0.1056], ["Ga", 0.5, 0.0, 0.1056], ["Ga", 0.6667, 0.3333, 0.1056], ["Ga", 0.8333, 0.6667, 0.1056], ["Ga", 0.8333, 0.1667, 0.1056], ["N", 0.1667, 0.6667, 0.1187], ["N", 0.3333, 1.0, 0.1187], ["N", 0.1667, 0.1667, 0.1187], ["N", 0.3333, 0.5, 0.1187], ["N", 0.5, 0.8333, 0.1187], ["N", 0.5, 0.3333, 0.1187], ["N", 0.6667, 0.6667, 0.1187], ["N", 0.8333, 1.0, 0.1187], ["N", 0.6667, 0.1667, 0.1187], ["N", 0.8333, 0.5, 0.1187], ["N", 0.0, 0.8333, 0.1187], ["N", 1.0, 0.3333, 0.1187], ["Ga", 0.1667, 0.6667, 0.1585], ["Ga", 0.3333, 1.0, 0.1585], ["Ga", 0.1667, 0.1667, 0.1585], ["Ga", 0.3333, 0.5, 0.1585], ["Ga", 0.5, 0.8333, 0.1585], ["Ga", 0.5, 0.3333, 0.1585], ["Ga", 0.6667, 0.6667, 0.1585], ["Ga", 0.8333, 1.0, 0.1585], ["Ga", 0.6667, 0.1667, 0.1585], ["Ga", 0.8333, 0.5, 0.1585], ["Ga", 0.0, 0.8333, 0.1585], ["Ga", 1.0, 0.3333, 0.1585], ["N", 0.0, 0.5, 0.1715], ["N", 0.1667, 0.8333, 0.1715], ["N", 0.0, 0.0, 0.1715], ["N", 0.1667, 0.3333, 0.1715], ["N", 0.3333, 0.6667, 0.1715], ["N", 0.3333, 0.1667, 0.1715], ["N", 0.5, 0.5, 0.1715], ["N", 0.6667, 0.8333, 0.1715], ["N", 0.5, 0.0, 0.1715], ["N", 0.6667, 0.3333, 0.1715], ["N", 0.8333, 0.6667, 0.1715], ["N", 0.8333, 0.1667, 0.1715], ["Ga", 0.0, 0.5, 0.2113], ["Ga", 0.1667, 0.8333, 0.2113], ["Ga", 0.0, 0.0, 0.2113], ["Ga", 0.1667, 0.3333, 0.2113], ["Ga", 0.3333, 0.6667, 0.2113], ["Ga", 0.3333, 0.1667, 0.2113], ["Ga", 0.5, 0.5, 0.2113], ["Ga", 0.6667, 0.8333, 0.2113], ["Ga", 0.5, 0.0, 0.2113], ["Ga", 0.6667, 0.3333, 0.2113], ["Ga", 0.8333, 0.6667, 0.2113], ["Ga", 0.8333, 0.1667, 0.2113], ["N", 0.1667, 0.6667, 0.2243], ["N", 0.3333, 1.0, 0.2243], ["N", 0.1667, 0.1667, 0.2243], ["N", 0.3333, 0.5, 0.2243], ["N", 0.5, 0.8333, 0.2243], ["N", 0.5, 0.3333, 0.2243], ["N", 0.6667, 0.6667, 0.2243], ["N", 0.8333, 1.0, 0.2243], ["N", 0.6667, 0.1667, 0.2243], ["N", 0.8333, 0.5, 0.2243], ["N", 0.0, 0.8333, 0.2243], ["N", 1.0, 0.3333, 0.2243], ["H", 0.3333, 1.0, 0.2451], ["H", 0.1667, 0.1667, 0.2451], ["H", 0.3333, 0.5, 0.2451], ["H", 0.5, 0.8333, 0.2451], ["H", 0.6667, 0.6667, 0.2451], ["H", 0.6667, 0.1667, 0.2451], ["H", 0.8333, 0.5, 0.2451], ["H", 0.0, 0.8333, 0.2451], ["H", 1.0, 0.3333, 0.2451], ["La", 0.4545, 0.0101, 0.8107], ["La", 0.4641, 0.4717, 0.8805], ["O", 0.6606, 0.5734, 0.6684], ["O", 0.0198, 0.3696, 0.7149], ["La", 0.484, 0.8205, 0.9325], ["O", 0.3467, 0.73, 0.7334], ["O", 0.8406, 0.9854, 0.9019], ["O", 0.8439, 0.8933, 0.8389], ["La", 0.8174, 0.8204, 0.9321], ["La", 0.9771, 0.0453, 0.6272], ["La", 0.0695, 0.3696, 0.8649], ["O", 0.0333, 0.1231, 0.8009], ["La", 0.2047, 0.4824, 0.7473], ["Ca", 0.8641, 0.1512, 0.7003], ["La", 0.7685, 0.8264, 0.6918], ["O", 0.3497, 0.4825, 0.7042], ["O", 0.6397, 0.9878, 0.7105], ["O", 0.8142, 0.6013, 0.8016], ["La", 0.6464, 0.3927, 0.6456], ["O", 0.876, 0.3874, 0.894], ["O", 0.1153, 0.2651, 0.6582], ["O", 0.1831, 0.3328, 0.963], ["O", 0.266, 0.6878, 0.9084], ["O", 0.3851, 0.262, 0.9063], ["Ca", 0.095, 0.8934, 0.6987], ["O", 0.8279, 0.6575, 0.9624], ["O", 0.1636, 0.593, 0.8465], ["O", 0.4808, 0.0463, 0.761], ["La", 0.8611, 0.5176, 0.9304], ["O", 0.4848, 0.9922, 0.9616], ["O", 0.588, 0.7096, 0.9024], ["O", 0.2948, 0.065, 0.7164], ["La", 0.3152, 0.3896, 0.6289], ["O", 0.2886, 0.1791, 0.6069], ["O", 0.9971, 0.999, 0.9607], ["O", 0.026, 0.6085, 0.754], ["O", 0.7259, 0.8806, 0.6081], ["O", 0.0575, 0.7809, 0.8402], ["La", 0.623, 0.9857, 0.6397], ["La", 0.5235, 0.1109, 0.7007], ["La", 0.6693, 0.8924, 0.8688], ["Ca", 0.228, 0.8326, 0.7534], ["Ca", 0.176, 0.5008, 0.9379], ["O", 0.4186, 0.2579, 0.6647], ["O", 0.2692, 0.7892, 0.7958], ["O", 0.0043, 0.4984, 0.9615], ["La", 0.2168, 0.2404, 0.697], ["O", 0.5712, 0.6415, 0.844], ["O", 0.4158, 0.9394, 0.6679], ["La", 0.1708, 0.1764, 0.9321], ["La", 0.9498, 0.3341, 0.6395], ["O", 0.5652, 0.773, 0.6646], ["O", 0.1, 0.3157, 0.9073], ["Ca", 0.0442, 0.938, 0.8126], ["O", 0.4371, 0.8716, 0.8513], ["O", 0.8378, 0.0311, 0.6599], ["O", 0.1476, 0.4651, 0.7934], ["La", 0.3876, 0.6539, 0.8198], ["La", 0.2224, 0.7818, 0.8727], ["Ca", 0.7112, 0.2343, 0.7649], ["La", 0.5825, 0.4614, 0.8127], ["O", 0.6723, 0.731, 0.7343], ["O", 0.9859, 0.0361, 0.7091], ["O", 0.287, 0.405, 0.848], ["O", 0.1781, 0.8437, 0.6076], ["O", 0.8894, 0.71, 0.7106], ["La", 0.8316, 0.6917, 0.8565], ["La", 0.009, 0.695, 0.6377], ["O", 0.4967, 0.047, 0.6083], ["O", 0.8789, 0.4821, 0.6603], ["O", 0.0625, 0.9031, 0.7674], ["O", 0.904, 0.7055, 0.9009], ["O", 0.6067, 0.3391, 0.7337], ["La", 0.8171, 0.0766, 0.8123], ["O", 0.3828, 0.6244, 0.6107], ["O", 0.0699, 0.935, 0.654], ["O", 0.3264, 0.1515, 0.9621], ["Ca", 0.6241, 0.6771, 0.6288], ["O", 0.3873, 0.2077, 0.803], ["La", 0.5833, 0.8716, 0.7526], ["O", 0.6832, 0.2104, 0.8106], ["Ca", 0.7001, 0.2612, 0.8637], ["O", 0.9987, 0.508, 0.609], ["O", 0.216, 0.2687, 0.7482], ["O", 0.6636, 0.842, 0.9622], ["Ca", 0.2341, 0.3154, 0.8042], ["O", 0.6784, 0.335, 0.9594], ["Ca", 0.5683, 0.5144, 0.7116], ["La", 0.0461, 0.6064, 0.8044], ["O", 0.1328, 0.7056, 0.6847], ["O", 0.8192, 0.1659, 0.6088], ["Ca", 0.8659, 0.7047, 0.7571], ["O", 0.3472, 0.6596, 0.9637], ["O", 0.8025, 0.0922, 0.7622], ["O", 0.6978, 0.2066, 0.6662], ["O", 0.6371, 0.4341, 0.8589], ["Ca", 0.0048, 0.0735, 0.7553], ["La", 0.5019, 0.1711, 0.9322], ["La", 0.3828, 0.202, 0.7566], ["O", 0.8428, 0.17, 0.8568], ["Ca", 0.8437, 0.1795, 0.9107], ["O", 0.4365, 0.5156, 0.789], ["La", 0.3564, 0.7118, 0.6866], ["La", 0.9407, 0.5305, 0.7072], ["O", 0.5795, 0.8876, 0.8013], ["La", 0.3163, 0.032, 0.6366], ["O", 0.8277, 0.6745, 0.611], ["O", 0.6068, 0.0767, 0.9021], ["O", 0.112, 0.2937, 0.6053], ["O", 0.5333, 0.463, 0.608]]}, "structure_after_r2scan": {"lattice_angstrom": [[9.567, 5.524, 0.0], [-9.567, 5.524, 0.0], [0.0, 0.0, 49.167]], "sites_fractional": [["Ga", 0.0043, 0.503, 0.5721], ["Ga", 0.1718, 0.8324, 0.5711], ["Ga", 0.0001, 0.997, 0.5605], ["Ga", 0.1558, 0.3274, 0.5694], ["Ga", 0.3415, 0.6596, 0.5756], ["Ga", 0.3265, 0.1654, 0.5711], ["Ga", 0.5024, 0.4948, 0.572], ["Ga", 0.6724, 0.8406, 0.5721], ["Ga", 0.4961, 0.0045, 0.5721], ["Ga", 0.6658, 0.3316, 0.5636], ["Ga", 0.8289, 0.666, 0.5741], ["Ga", 0.8332, 0.1703, 0.5713], ["N", 0.1752, 0.666, 0.559], ["N", 0.3309, 0.0024, 0.5572], ["N", 0.1644, 0.1664, 0.5553], ["N", 0.3326, 0.4914, 0.5584], ["N", 0.501, 0.8359, 0.5599], ["N", 0.4968, 0.3281, 0.5568], ["N", 0.6652, 0.6678, 0.5588], ["N", 0.8355, 0.005, 0.5564], ["N", 0.6658, 0.1648, 0.5567], ["N", 0.8336, 0.5027, 0.5584], ["N", 0.9982, 0.8272, 0.5578], ["N", 0.9948, 0.3355, 0.5567], ["Ga", 0.1693, 0.6661, 0.5192], ["Ga", 0.3334, 0.0004, 0.5182], ["Ga", 0.169, 0.1694, 0.5163], ["Ga", 0.3337, 0.5, 0.5189], ["Ga", 0.4988, 0.8327, 0.5196], ["Ga", 0.4979, 0.333, 0.5172], ["Ga", 0.6664, 0.6668, 0.519], ["Ga", 0.8307, 0.0006, 0.5168], ["Ga", 0.6661, 0.1644, 0.5173], ["Ga", 0.8357, 0.5024, 0.518], ["Ga", 0.9999, 0.8291, 0.5174], ["Ga", 0.9991, 0.3339, 0.5179], ["N", 0.0, 0.5, 0.5048], ["N", 0.1667, 0.8333, 0.5048], ["N", 0.0, 0.0, 0.5048], ["N", 0.1667, 0.3333, 0.5048], ["N", 0.3333, 0.6667, 0.5048], ["N", 0.3333, 0.1667, 0.5048], ["N", 0.5, 0.5, 0.5048], ["N", 0.6667, 0.8333, 0.5048], ["N", 0.5, 0.0, 0.5048], ["N", 0.6667, 0.3333, 0.5048], ["N", 0.8333, 0.6667, 0.5048], ["N", 0.8333, 0.1667, 0.5048], ["Ga", 0.0, 0.5, 0.465], ["Ga", 0.1667, 0.8333, 0.465], ["Ga", 0.0, 0.0, 0.465], ["Ga", 0.1667, 0.3333, 0.465], ["Ga", 0.3333, 0.6667, 0.465], ["Ga", 0.3333, 0.1667, 0.465], ["Ga", 0.5, 0.5, 0.465], ["Ga", 0.6667, 0.8333, 0.465], ["Ga", 0.5, 0.0, 0.465], ["Ga", 0.6667, 0.3333, 0.465], ["Ga", 0.8333, 0.6667, 0.465], ["Ga", 0.8333, 0.1667, 0.465], ["N", 0.1667, 0.6667, 0.452], ["N", 0.3333, 1.0, 0.452], ["N", 0.1667, 0.1667, 0.452], ["N", 0.3333, 0.5, 0.452], ["N", 0.5, 0.8333, 0.452], ["N", 0.5, 0.3333, 0.452], ["N", 0.6667, 0.6667, 0.452], ["N", 0.8333, 1.0, 0.452], ["N", 0.6667, 0.1667, 0.452], ["N", 0.8333, 0.5, 0.452], ["N", 0.0, 0.8333, 0.452], ["N", 1.0, 0.3333, 0.452], ["Ga", 0.1667, 0.6667, 0.4122], ["Ga", 0.3333, 1.0, 0.4122], ["Ga", 0.1667, 0.1667, 0.4122], ["Ga", 0.3333, 0.5, 0.4122], ["Ga", 0.5, 0.8333, 0.4122], ["Ga", 0.5, 0.3333, 0.4122], ["Ga", 0.6667, 0.6667, 0.4122], ["Ga", 0.8333, 1.0, 0.4122], ["Ga", 0.6667, 0.1667, 0.4122], ["Ga", 0.8333, 0.5, 0.4122], ["Ga", 0.0, 0.8333, 0.4122], ["Ga", 1.0, 0.3333, 0.4122], ["N", 0.0, 0.5, 0.3992], ["N", 0.1667, 0.8333, 0.3992], ["N", 0.0, 0.0, 0.3992], ["N", 0.1667, 0.3333, 0.3992], ["N", 0.3333, 0.6667, 0.3992], ["N", 0.3333, 0.1667, 0.3992], ["N", 0.5, 0.5, 0.3992], ["N", 0.6667, 0.8333, 0.3992], ["N", 0.5, 0.0, 0.3992], ["N", 0.6667, 0.3333, 0.3992], ["N", 0.8333, 0.6667, 0.3992], ["N", 0.8333, 0.1667, 0.3992], ["Ga", 0.0, 0.5, 0.3594], ["Ga", 0.1667, 0.8333, 0.3594], ["Ga", 0.0, 0.0, 0.3594], ["Ga", 0.1667, 0.3333, 0.3594], ["Ga", 0.3333, 0.6667, 0.3594], ["Ga", 0.3333, 0.1667, 0.3594], ["Ga", 0.5, 0.5, 0.3594], ["Ga", 0.6667, 0.8333, 0.3594], ["Ga", 0.5, 0.0, 0.3594], ["Ga", 0.6667, 0.3333, 0.3594], ["Ga", 0.8333, 0.6667, 0.3594], ["Ga", 0.8333, 0.1667, 0.3594], ["N", 0.1667, 0.6667, 0.3463], ["N", 0.3333, 1.0, 0.3463], ["N", 0.1667, 0.1667, 0.3463], ["N", 0.3333, 0.5, 0.3463], ["N", 0.5, 0.8333, 0.3463], ["N", 0.5, 0.3333, 0.3463], ["N", 0.6667, 0.6667, 0.3463], ["N", 0.8333, 1.0, 0.3463], ["N", 0.6667, 0.1667, 0.3463], ["N", 0.8333, 0.5, 0.3463], ["N", 0.0, 0.8333, 0.3463], ["N", 1.0, 0.3333, 0.3463], ["H", 0.3333, 1.0, 0.3256], ["H", 0.1667, 0.1667, 0.3256], ["H", 0.3333, 0.5, 0.3256], ["H", 0.5, 0.8333, 0.3256], ["H", 0.6667, 0.6667, 0.3256], ["H", 0.6667, 0.1667, 0.3256], ["H", 0.8333, 0.5, 0.3256], ["H", 0.0, 0.8333, 0.3256], ["H", 1.0, 0.3333, 0.3256], ["Ga", 0.0001, 0.5015, 0.9981], ["Ga", 0.1674, 0.8341, 0.0063], ["Ga", 0.003, 0.0025, 0.9973], ["Ga", 0.1658, 0.3302, 0.9985], ["Ga", 0.3378, 0.6668, 0.9996], ["Ga", 0.33, 0.1658, 0.9987], ["Ga", 0.4996, 0.5007, 0.006], ["Ga", 0.6653, 0.8382, 0.9985], ["Ga", 0.4968, 0.9974, 0.9991], ["Ga", 0.6733, 0.3382, 0.9968], ["Ga", 0.833, 0.6657, 0.9983], ["Ga", 0.8337, 0.166, 0.0066], ["N", 0.1685, 0.6664, 0.0129], ["N", 0.3335, 0.0021, 0.0137], ["N", 0.166, 0.1661, 0.0132], ["N", 0.3309, 0.4966, 0.0138], ["N", 0.5002, 0.835, 0.0137], ["N", 0.5032, 0.3334, 0.012], ["N", 0.6671, 0.6701, 0.0125], ["N", 0.8362, 0.0, 0.0133], ["N", 0.6656, 0.1678, 0.0123], ["N", 0.8347, 0.5011, 0.0127], ["N", 0.9992, 0.8338, 0.0127], ["N", 0.0008, 0.3355, 0.013], ["Ga", 0.1668, 0.6651, 0.0529], ["Ga", 0.3347, 0.0016, 0.0532], ["Ga", 0.1663, 0.1663, 0.0521], ["Ga", 0.3317, 0.4993, 0.0532], ["Ga", 0.5003, 0.8338, 0.0525], ["Ga", 0.5006, 0.3317, 0.0524], ["Ga", 0.6683, 0.6687, 0.0527], ["Ga", 0.834, 0.9984, 0.0529], ["Ga", 0.6649, 0.1671, 0.0526], ["Ga", 0.8334, 0.5, 0.0519], ["Ga", 0.9984, 0.8338, 0.0527], ["Ga", 0.002, 0.3353, 0.0529], ["N", 0.0, 0.5, 0.0658], ["N", 0.1667, 0.8333, 0.0658], ["N", 0.0, 0.0, 0.0658], ["N", 0.1667, 0.3333, 0.0658], ["N", 0.3333, 0.6667, 0.0658], ["N", 0.3333, 0.1667, 0.0658], ["N", 0.5, 0.5, 0.0658], ["N", 0.6667, 0.8333, 0.0658], ["N", 0.5, 0.0, 0.0658], ["N", 0.6667, 0.3333, 0.0658], ["N", 0.8333, 0.6667, 0.0658], ["N", 0.8333, 0.1667, 0.0658], ["Ga", 0.0, 0.5, 0.1056], ["Ga", 0.1667, 0.8333, 0.1056], ["Ga", 0.0, 0.0, 0.1056], ["Ga", 0.1667, 0.3333, 0.1056], ["Ga", 0.3333, 0.6667, 0.1056], ["Ga", 0.3333, 0.1667, 0.1056], ["Ga", 0.5, 0.5, 0.1056], ["Ga", 0.6667, 0.8333, 0.1056], ["Ga", 0.5, 0.0, 0.1056], ["Ga", 0.6667, 0.3333, 0.1056], ["Ga", 0.8333, 0.6667, 0.1056], ["Ga", 0.8333, 0.1667, 0.1056], ["N", 0.1667, 0.6667, 0.1187], ["N", 0.3333, 1.0, 0.1187], ["N", 0.1667, 0.1667, 0.1187], ["N", 0.3333, 0.5, 0.1187], ["N", 0.5, 0.8333, 0.1187], ["N", 0.5, 0.3333, 0.1187], ["N", 0.6667, 0.6667, 0.1187], ["N", 0.8333, 1.0, 0.1187], ["N", 0.6667, 0.1667, 0.1187], ["N", 0.8333, 0.5, 0.1187], ["N", 0.0, 0.8333, 0.1187], ["N", 1.0, 0.3333, 0.1187], ["Ga", 0.1667, 0.6667, 0.1585], ["Ga", 0.3333, 1.0, 0.1585], ["Ga", 0.1667, 0.1667, 0.1585], ["Ga", 0.3333, 0.5, 0.1585], ["Ga", 0.5, 0.8333, 0.1585], ["Ga", 0.5, 0.3333, 0.1585], ["Ga", 0.6667, 0.6667, 0.1585], ["Ga", 0.8333, 1.0, 0.1585], ["Ga", 0.6667, 0.1667, 0.1585], ["Ga", 0.8333, 0.5, 0.1585], ["Ga", 0.0, 0.8333, 0.1585], ["Ga", 1.0, 0.3333, 0.1585], ["N", 0.0, 0.5, 0.1715], ["N", 0.1667, 0.8333, 0.1715], ["N", 0.0, 0.0, 0.1715], ["N", 0.1667, 0.3333, 0.1715], ["N", 0.3333, 0.6667, 0.1715], ["N", 0.3333, 0.1667, 0.1715], ["N", 0.5, 0.5, 0.1715], ["N", 0.6667, 0.8333, 0.1715], ["N", 0.5, 0.0, 0.1715], ["N", 0.6667, 0.3333, 0.1715], ["N", 0.8333, 0.6667, 0.1715], ["N", 0.8333, 0.1667, 0.1715], ["Ga", 0.0, 0.5, 0.2113], ["Ga", 0.1667, 0.8333, 0.2113], ["Ga", 0.0, 0.0, 0.2113], ["Ga", 0.1667, 0.3333, 0.2113], ["Ga", 0.3333, 0.6667, 0.2113], ["Ga", 0.3333, 0.1667, 0.2113], ["Ga", 0.5, 0.5, 0.2113], ["Ga", 0.6667, 0.8333, 0.2113], ["Ga", 0.5, 0.0, 0.2113], ["Ga", 0.6667, 0.3333, 0.2113], ["Ga", 0.8333, 0.6667, 0.2113], ["Ga", 0.8333, 0.1667, 0.2113], ["N", 0.1667, 0.6667, 0.2243], ["N", 0.3333, 1.0, 0.2243], ["N", 0.1667, 0.1667, 0.2243], ["N", 0.3333, 0.5, 0.2243], ["N", 0.5, 0.8333, 0.2243], ["N", 0.5, 0.3333, 0.2243], ["N", 0.6667, 0.6667, 0.2243], ["N", 0.8333, 1.0, 0.2243], ["N", 0.6667, 0.1667, 0.2243], ["N", 0.8333, 0.5, 0.2243], ["N", 0.0, 0.8333, 0.2243], ["N", 1.0, 0.3333, 0.2243], ["H", 0.3333, 1.0, 0.2451], ["H", 0.1667, 0.1667, 0.2451], ["H", 0.3333, 0.5, 0.2451], ["H", 0.5, 0.8333, 0.2451], ["H", 0.6667, 0.6667, 0.2451], ["H", 0.6667, 0.1667, 0.2451], ["H", 0.8333, 0.5, 0.2451], ["H", 0.0, 0.8333, 0.2451], ["H", 1.0, 0.3333, 0.2451], ["La", 0.4745, 0.0138, 0.8081], ["La", 0.4669, 0.475, 0.8806], ["O", 0.6648, 0.5768, 0.6689], ["O", 0.9649, 0.3508, 0.7225], ["La", 0.4803, 0.8295, 0.9333], ["O", 0.3444, 0.7297, 0.7326], ["O", 0.8748, 0.0226, 0.9049], ["O", 0.8418, 0.9104, 0.8413], ["La", 0.8158, 0.8295, 0.9313], ["La", 0.9766, 0.0431, 0.6273], ["La", 0.074, 0.3635, 0.8642], ["O", 0.0507, 0.1214, 0.8003], ["La", 0.1889, 0.4844, 0.7448], ["Ca", 0.8709, 0.1496, 0.6994], ["La", 0.7684, 0.8242, 0.6916], ["O", 0.3327, 0.482, 0.7003], ["O", 0.6484, 0.9914, 0.708], ["O", 0.8324, 0.6055, 0.8043], ["La", 0.6435, 0.3935, 0.6458], ["O", 0.8901, 0.3805, 0.8988], ["O", 0.1057, 0.2701, 0.6593], ["O", 0.1559, 0.3257, 0.9623], ["O", 0.2583, 0.7118, 0.911], ["O", 0.3912, 0.2663, 0.9075], ["Ca", 0.0974, 0.8936, 0.7003], ["O", 0.8275, 0.6644, 0.9621], ["O", 0.169, 0.5886, 0.8461], ["O", 0.4983, 0.0515, 0.755], ["La", 0.8728, 0.534, 0.9292], ["O", 0.4754, 0.9967, 0.963], ["O", 0.5924, 0.7358, 0.9063], ["O", 0.3017, 0.0725, 0.7166], ["La", 0.3088, 0.3889, 0.6302], ["O", 0.2836, 0.1778, 0.6066], ["O", 0.0016, 0.0013, 0.9608], ["O", 0.0329, 0.6115, 0.7543], ["O", 0.7266, 0.8783, 0.6077], ["O", 0.0711, 0.7949, 0.8405], ["La", 0.6188, 0.9834, 0.6399], ["La", 0.5261, 0.11, 0.7011], ["La", 0.676, 0.9102, 0.8716], ["Ca", 0.233, 0.8418, 0.7513], ["Ca", 0.1804, 0.5111, 0.9367], ["O", 0.4075, 0.2635, 0.6631], ["O", 0.2604, 0.8294, 0.7957], ["O", 0.009, 0.506, 0.9617], ["La", 0.2197, 0.2359, 0.6964], ["O", 0.5814, 0.6645, 0.8504], ["O", 0.4112, 0.9384, 0.6673], ["La", 0.1699, 0.1806, 0.9306], ["La", 0.9404, 0.3295, 0.6392], ["O", 0.5615, 0.7697, 0.6636], ["O", 0.1487, 0.3459, 0.9052], ["Ca", 0.1268, 0.9688, 0.8084], ["O", 0.4624, 0.8979, 0.8515], ["O", 0.8377, 0.0328, 0.6588], ["O", 0.1963, 0.4948, 0.791], ["La", 0.4197, 0.6427, 0.8188], ["La", 0.237, 0.7872, 0.8696], ["Ca", 0.7417, 0.2384, 0.7569], ["La", 0.6123, 0.4127, 0.8127], ["O", 0.6521, 0.7205, 0.7309], ["O", 0.9922, 0.0391, 0.7084], ["O", 0.2994, 0.41, 0.8469], ["O", 0.1764, 0.8447, 0.6076], ["O", 0.8914, 0.7182, 0.7128], ["La", 0.8381, 0.7092, 0.8523], ["La", 0.0115, 0.6947, 0.6387], ["O", 0.4941, 0.0474, 0.6077], ["O", 0.876, 0.4807, 0.6599], ["O", 0.0677, 0.9056, 0.764], ["O", 0.8792, 0.7004, 0.9001], ["O", 0.6209, 0.345, 0.7277], ["La", 0.8307, 0.0658, 0.8106], ["O", 0.3814, 0.6247, 0.6101], ["O", 0.0714, 0.9364, 0.6547], ["O", 0.3267, 0.164, 0.9625], ["Ca", 0.6228, 0.6761, 0.6289], ["O", 0.3585, 0.1588, 0.8021], ["La", 0.5857, 0.8728, 0.7504], ["O", 0.6745, 0.2449, 0.7994], ["Ca", 0.7088, 0.2634, 0.8709], ["O", 0.0009, 0.5096, 0.6089], ["O", 0.2322, 0.2782, 0.7467], ["O", 0.6735, 0.8704, 0.9627], ["Ca", 0.2512, 0.3189, 0.8027], ["O", 0.6862, 0.3402, 0.9598], ["Ca", 0.5534, 0.5101, 0.7104], ["La", 0.0637, 0.618, 0.8046], ["O", 0.1236, 0.6981, 0.685], ["O", 0.8142, 0.1633, 0.6079], ["Ca", 0.8707, 0.7058, 0.7593], ["O", 0.3548, 0.654, 0.964], ["O", 0.8121, 0.0798, 0.7615], ["O", 0.6873, 0.2062, 0.6625], ["O", 0.6401, 0.428, 0.8598], ["Ca", 0.0195, 0.0783, 0.7545], ["La", 0.5032, 0.1781, 0.9337], ["La", 0.4037, 0.2136, 0.7564], ["O", 0.8401, 0.1929, 0.8495], ["Ca", 0.8506, 0.1891, 0.9217], ["O", 0.4745, 0.4842, 0.7921], ["La", 0.3534, 0.7102, 0.6861], ["La", 0.9174, 0.5269, 0.7078], ["O", 0.5816, 0.8729, 0.7987], ["La", 0.3158, 0.0346, 0.637], ["O", 0.827, 0.6703, 0.6112], ["O", 0.6239, 0.087, 0.9061], ["O", 0.1093, 0.2907, 0.6053], ["O", 0.5287, 0.4619, 0.6079]]}, "definitions": "The barrier for holes is the channel's valence edge less the insulator's, and that for electrons is the insulator's conduction edge less the channel's. By our own rule, the glass's valence edge passes over one filled level for every 20 anions, which in oxides usually puts it 0.2 to 0.7 eV under the highest, and with nitrogen can put it further. Its conduction edge passes over up to as many empty levels that are spread over fewer than ten atoms.", "run_times": ["r²SCAN and HSE06 on the channel's crystal (4 atoms): 11 s on 16 vCPUs (Intel Xeon).", "melt, quench and vibrations of the glass with PET-MAD, 6 runs (94 atoms): 1,163 to 2,725 s each on 4 vCPUs (AMD EPYC, Intel Xeon).", "r²SCAN relaxation of the glass in the DFT code, 6 runs (94 atoms): 136 to 873 s each on 16 vCPUs (AMD EPYC, Intel Xeon).", "levels of the glass in the DFT code, once with HSE06 and twice with dielectric-dependent PBE0, 6 runs (94 atoms): 455 to 808 s each on 16 vCPUs (AMD EPYC, Intel Xeon).", "melt and quench of the insulator on the channel with PET-MAD, 10 runs (278 atoms): 1,250 to 2,015 s each on 16 vCPUs (AMD EPYC).", "r²SCAN relaxation of the stack in the DFT code, 10 runs (368 atoms): 431 to 1,624 s each on 16 vCPUs (AMD EPYC, Intel Xeon)."]}